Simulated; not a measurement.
{"formula": "LaYTi2O6", "space_group": "Pmc2_1", "property": "magnetic ordering temperature, exchange couplings and magnons", "method": {"name": "r²SCAN+U (U = 1.4 eV on Ti) fit to collinear orders' energies, with a classical Monte Carlo", "program": "The DFT code and UppASD 6.0.2", "known_error": "On oxides and fluorides with a U it was mostly too low, and came within a quarter of the measured ordering temperature for 7 of 9 in our first test but only 1 of 11 in a second, where it gave 0.1 to 2 times the measured one, and it was far too high for a ferromagnetic iodide."}, "notes": ["The couplings are from the energies of collinear orders, with the relaxed crystal held. 24 runs were made, in cells of up to 40 atoms. The k-meshes have 18 to 36 points.", "The magnons are from linear spin-wave theory without anisotropy.", "The Curie–Weiss temperature is much rougher than an ordering temperature, and can have the wrong sign where couplings compete.", "A coupling's neighbours are the number of such pairs that an atom of its first site has, on average.", "With the same couplings, quantum spins S would have mean-field and Curie–Weiss temperatures (S + 1)/S times as large as these classical ones.", "With a U the couplings and magnons may still be too strong. Classical spins order too low, which can hide that in the temperature.", "The remaining notes are on the crystal's structure and ground state.", "r²SCAN+U can choose the wrong magnetic order, or give one to a crystal that really has none.", "A U can give moments to a compound with one d electron that really has none, as it does the metal SrVO₃, and VO₂, whose ions really pair."], "caution": "Some of these results are doubtful; see the notes after them.", "structure": {"cell": {"a": 7.805, "b": 5.46, "c": 5.706}, "sites": [["La", "2a", 0, 0.2354, 0], ["Y", "2b", 0.5, 0.2672, 0.1335], ["Ti", "4c", 0.2578, 0.2468, 0.5612], ["O", "2a", 0, 0.3364, 0.5762], ["O", "2b", 0.5, 0.1271, 0.5197], ["O", "4c", 0.2109, 0.055, 0.2524], ["O", "4c", 0.3115, 0.4508, 0.8683]], "relaxed_in": "r²SCAN+U (U = 1.4 eV on Ti)", "starting_structure": "a calculated one from the Materials Project"}, "values": {"neel_temperature_K": 54, "mean_field_temperature_K": 73, "curie_weiss_temperature_K": 45, "model_keeps_the_order": true, "magnon_bandwidth_meV": 66, "fastest_magnon_speed_km_per_s": 6.0, "mean_spins_with_what_they_induce_μB": {"Ti": 1.0}, "chief_couplings": [{"pair": "Ti–Ti", "distance_Å": 3.78, "neighbours": 1, "spins": "parallel", "J_meV": 2.57}, {"pair": "Ti–Ti", "distance_Å": 3.92, "neighbours": 2, "spins": "parallel", "J_meV": 2.62}, {"pair": "Ti–Ti", "distance_Å": 3.97, "neighbours": 2, "spins": "parallel", "J_meV": 3.32}, {"pair": "Ti–Ti", "distance_Å": 4.02, "neighbours": 1, "spins": "opposed", "J_meV": -3.69}, {"pair": "Ti–Ti", "distance_Å": 5.45, "neighbours": 2, "spins": "parallel", "J_meV": 0.12}, {"pair": "Ti–Ti", "distance_Å": 5.48, "neighbours": 2, "spins": "parallel", "J_meV": 0.17}, {"pair": "Ti–Ti", "distance_Å": 5.62, "neighbours": 2, "spins": "opposed", "J_meV": 0.13}, {"pair": "Ti–Ti", "distance_Å": 6.78, "neighbours": 2, "spins": "opposed", "J_meV": -0.09}, {"pair": "Ti–Ti", "distance_Å": 6.85, "neighbours": 2, "spins": "parallel", "J_meV": 0.14}]}, "ground_state": {"method": "r²SCAN+U", "program": "dft", "energy_above_hull_meV_per_atom": 12, "magnetic_order": "antiferromagnetic"}, "notes_on_the_results": {"notes": ["They are fitted to E = −Σ J e·e over pairs of unit vectors, so a positive J favours parallel spins. There are 14 couplings, out to 7.0 Å, which take in those of longer bonds. Of the couplings, 5 are too small to tell from none, and taken as none. The fit misses the energies by 0.18 meV per spin, where those energies span 18 meV per spin. With only 7 of the couplings it misses by 0.28, so the others may be standing in for something else, and the results are rough.", "All of one atom's couplings add up to: Ti +18.9 meV. In such a sum each counts as positive where it favours this order. In the model, parallel spins lie 3.6 meV per spin above this order, with the structure held.", "In the model this order is stable against every small turn, so no spiral, canting or other order lies lower."]}, "run_times": {"this_property": ["r²SCAN+U single point, 8 runs (spin-polarised): from 36 s (20 atoms, 36 k-points) to 99 s (40 atoms, 18 k-points) on 4 vCPUs (AMD EPYC), summing to 8.3 min.", "r²SCAN+U single point, 16 runs (40 atoms, spin-polarised): from 24 s (3×3×3 k-mesh) to 52 s (24 k-points) on 16 vCPUs, summing to 8.8 min.", "UppASD, classical Heisenberg Monte Carlo temperature scan with the model's ground state and spin waves (8 spins and 64 couplings per cell, supercells of some thousands of spins): 23 s on 16 vCPUs (AMD EPYC).", "Together these used 3.0 vCPU-hours."]}}